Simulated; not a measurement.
{"material": "P4₂/mnm IrO₂(110) on Pm-3m TmMg(110)", "family": "joints between two conductors", "design": {"substrate": "TmMg", "film": "IrO2", "fit": 1}, "method": "One abrupt interface between two stoichiometric slabs in vacuum, at 0 K, with the film strained to the substrate. Indices are on the axes of each space group's standard setting. Each crystal was relaxed beforehand in r²SCAN+rVV10 in VASP. The learned potential PET-MAD ranked its faces and endings, and with D3 chose the arrangement, and but for magnetic metals and some other magnets set the film's thinning and inner displacements and each slab's far face, which DFT holds as they are. On earlier builds of our DFT code (PAW, 480 eV, dipole correction), r²SCAN+rVV10 first relaxed up to 6 Å on each side of the interface, and the same atoms of each slab alone, for up to three pairs of endings. The values are those of the pair with the highest work of separation less the cost of its two cuts, which is the potential's less what the bare slabs gain in DFT.", "check_against_measurements": {"summary": "The works were compared with published values for 30 pairs. The 6 pairs of solid elements, whose values rest on estimated surface energies, were 0.27 J/m² off (root mean square), but the 24 of a metal on a carbide, nitride or boride, mostly measured as liquid drops and then raised by 28% (the median by which the solid metals' calculated surface energies exceed their liquids' measured surface tensions), were 1.3 J/m² too high on average, and their differences hardly beat predicting none (1.15 against 1.26 J/m²). The work functions of 41 faces, nearly all of elements, were 0.31 eV off, and 0.11 eV too low on average. Works between other compounds, and the distance, are unchecked. About a fifth of the library was added after this comparison: most of its magnets, ordered alloys and semimetals, every crystal of over 24 atoms, and those with Pr, Nd or a noble gas.", "properties": {"work of separation": {"bar": "missed, with an error in a change of 1.18 J/m², against a bar of 0.45 and 1.44 for predicting no change", "least_change_taken_as_resolved": "1.45 J/m²"}, "contact potential": {"bar": "missed, with an error in a change of 0.41 eV, against a bar of 0.30 and 0.82 for predicting no change", "least_change_taken_as_resolved": "0.45 eV"}}}, "warnings": ["Nothing tests how far the two crystals would react in time, or whether this interface could be grown. Other faces, endings or oxygen contents can give very different values."], "caution": "Some of these results are doubtful; see the notes after them.", "substrate": {"formula": "TmMg", "space_group": "Pm-3m", "lattice_lengths_A": [3.736, 3.736, 3.736], "face": "(110)", "cells_in_the_ending": 1, "outer_planes_before_relaxing": "TmMg, TmMg at 2.6 Å", "on_the_relaxed_bare_face": "each element's outermost atom lies at a depth of 0.0 Å for Mg and 0.3 Å for Tm", "bare_work_function_eV": 3.83}, "film": {"formula": "IrO2", "space_group": "P4_2/mnm", "lattice_lengths_A": [4.47, 4.47, 3.159], "face": "(110)", "cells_in_the_ending": 1, "outer_planes_before_relaxing": "O, Ir₂O₂ at 1.2 Å, O at 2.4 Å", "on_the_relaxed_bare_face": "each element's outermost atom lies at a depth of 0.0 Å for O and 1.2 Å for Ir", "note": "The lattice lengths are the unstrained crystal's, and the bare levels the strained film's.", "bare_work_function_eV": 6.0}, "fit": "3 cells of IrO₂(110) on 3 of TmMg(110), with [1-10] along [1-11], in 59.2 Å² and 102 atoms; the film is strained by +2.4% and −3.4% in the plane and +1.2% along its normal", "values": {"work_of_separation_J_per_m2": 5.73, "shortest_distance_across_A": 1.96, "contact_potential_eV": 2.16}, "standard_errors": {}, "definitions": {"work_of_separation_J_per_m2": "The energy to part the interface into two relaxed slabs, with the film still strained.", "shortest_distance_across_A": "The shortest distance between an atom of the substrate and one of the film.", "contact_potential_eV": "The film's work function less the substrate's, on the bare faces that join."}, "search": ["the learned potential PET-MAD, with D3's dispersion, relaxed 32 placings, and has a work of separation of 5.71 J/m² for this one", "TmMg ends, before relaxing and in one cell of its face, in TmMg, TmMg at 2.6 Å", "IrO₂ ends, before relaxing and in one cell of its face, in O, Ir₂O₂ at 1.2 Å, O at 2.4 Å", "the potential has no spin, and was given Y in place of Tm"], "other_endings": [], "bonding": "shortest distance across 1.96 Å (O–Mg, the film's atom first); contacts within 1.17 times their covalent radii and 0.7 Å of both atoms' shortest: O–Mg 8.4 per nm² at 1.96–2.24 Å, O–Tm 16.9 per nm² at 2.07–2.36 Å, Ir–Tm 6.8 per nm² at 2.66–2.84 Å, Ir–Mg 1.7 per nm² at 2.69 Å", "structure": {"cell_A": [[3.736, 5.284, 0.0], [-7.472, 5.284, 0.0], [0.0, 0.0, 38.4]], "symbols": "Tm Mg Tm Mg Tm Mg Tm Mg Tm Mg Tm Mg Tm Mg Tm Mg Tm Mg Tm Mg Tm Mg Tm Mg Tm Mg Tm Mg Tm Mg O Ir Ir O O O O Ir Ir O O O O Ir Ir O O O O Ir Ir O O O O Ir Ir O O O O Ir Ir O O O O Ir Ir O O O O Ir Ir O O O O Ir Ir O O O O Ir Ir O O O O Ir Ir O O O O Ir Ir O O O", "substrate_atoms": 30, "positions_from_the_learned_potential_A": [[-3.74, 5.27, 7.28], [-1.87, 7.92, 7.12], [-3.74, 7.92, 9.82], [-1.87, 5.28, 9.9], [-3.74, 5.28, 12.56], [-1.87, 7.93, 12.56], [-3.72, 8.02, 15.27], [-2.14, 5.24, 15.29], [-4.61, 3.95, 18.23], [-3.3, 6.87, 18.42], [-3.74, 10.56, 7.28], [-5.61, 7.92, 7.12], [-0.0, 2.64, 9.82], [-5.6, 5.28, 9.9], [0.0, 0.0, 12.56], [1.87, 2.64, 12.56], [0.08, 2.82, 15.25], [-5.54, 5.33, 15.22], [0.26, 0.59, 18.21], [1.87, 3.36, 18.27], [-0.0, 5.27, 7.28], [-1.87, 2.63, 7.12], [-0.0, 7.92, 9.82], [1.87, 5.28, 9.9], [0.0, 5.28, 12.56], [-1.87, 2.64, 12.56], [-0.01, 7.75, 15.21], [2.06, 5.33, 15.29], [-0.47, 5.46, 18.14], [-1.95, 2.53, 18.28], [-0.1, 2.91, 31.28], [1.77, 5.56, 30.0], [-1.34, 3.8, 30.09], [-0.2, 5.41, 30.14], [-2.48, 2.19, 30.12], [-0.1, 2.92, 28.8], [1.73, 5.5, 28.09], [-0.12, 2.89, 26.85], [0.5, 6.41, 26.85], [-2.1, 2.73, 26.87], [-0.63, 4.8, 26.84], [1.75, 5.53, 25.6], [-0.12, 2.88, 24.89], [1.76, 5.53, 23.64], [-1.36, 3.77, 23.62], [-0.22, 5.37, 23.65], [-2.49, 2.16, 23.64], [-0.11, 2.9, 22.36], [1.76, 5.52, 21.66], [-0.1, 2.9, 20.22], [0.43, 6.51, 20.48], [-2.1, 2.75, 20.34], [-0.63, 4.84, 20.28], [1.75, 5.6, 18.9], [-2.59, 4.67, 31.28], [-0.72, 7.33, 30.0], [-3.83, 5.56, 30.09], [-2.69, 7.18, 30.14], [-4.97, 3.95, 30.12], [-2.59, 4.68, 28.8], [-0.76, 7.26, 28.09], [-2.61, 4.65, 26.85], [-1.99, 8.17, 26.85], [-4.59, 4.49, 26.87], [-3.12, 6.56, 26.84], [-0.74, 7.29, 25.6], [-2.61, 4.64, 24.89], [-0.74, 7.29, 23.69], [-3.85, 5.53, 23.62], [-2.72, 7.13, 23.65], [-4.99, 3.92, 23.64], [-2.6, 4.65, 22.38], [-0.74, 7.27, 21.76], [-2.6, 4.65, 20.14], [-1.89, 8.04, 20.45], [-4.57, 4.45, 20.4], [-3.13, 6.53, 20.44], [0.11, 7.5, 17.32], [-5.08, 6.43, 31.28], [-3.21, 9.09, 30.0], [1.15, 2.04, 30.09], [2.29, 3.65, 30.14], [0.01, 0.43, 30.12], [-5.08, 6.44, 28.8], [-3.25, 9.02, 28.09], [-5.1, 6.41, 26.85], [2.99, 4.65, 26.85], [0.39, 0.97, 26.87], [1.86, 3.04, 26.84], [-3.23, 9.05, 25.6], [-5.1, 6.4, 24.89], [-3.23, 9.05, 23.64], [1.13, 2.01, 23.62], [2.26, 3.61, 23.63], [-0.01, 0.4, 23.63], [-5.1, 6.41, 22.38], [-3.23, 9.03, 21.66], [-5.12, 6.37, 20.26], [3.0, 4.63, 20.46], [0.38, 0.98, 20.4], [1.89, 3.04, 20.3], [-3.21, 8.95, 18.9]], "relaxed_positions_A": [[-3.74, 5.27, 7.28], [-1.87, 7.92, 7.12], [-3.74, 7.92, 9.82], [-1.87, 5.28, 9.9], [-3.74, 5.28, 12.56], [-1.87, 7.93, 12.56], [-3.72, 8.03, 15.15], [-2.12, 5.25, 15.29], [-4.6, 3.93, 18.22], [-3.29, 6.83, 18.22], [-3.74, 10.56, 7.28], [-5.61, 7.92, 7.12], [-0.0, 2.64, 9.82], [-5.6, 5.28, 9.9], [0.0, 0.0, 12.56], [1.87, 2.64, 12.56], [0.09, 2.81, 15.18], [-5.55, 5.34, 15.23], [0.23, 0.52, 18.18], [1.78, 3.26, 18.1], [-0.0, 5.27, 7.28], [-1.87, 2.63, 7.12], [-0.0, 7.92, 9.82], [1.87, 5.28, 9.9], [0.0, 5.28, 12.56], [-1.87, 2.64, 12.56], [-0.07, 7.75, 15.24], [2.02, 5.36, 15.3], [-0.38, 5.54, 18.06], [-1.84, 2.69, 18.12], [-0.07, 2.88, 31.18], [1.81, 5.53, 29.9], [-1.31, 3.77, 29.99], [-0.17, 5.38, 30.04], [-2.45, 2.15, 30.03], [-0.07, 2.88, 28.7], [1.76, 5.46, 27.99], [-0.09, 2.85, 26.76], [0.54, 6.37, 26.75], [-2.06, 2.7, 26.78], [-0.6, 4.77, 26.74], [1.78, 5.5, 25.5], [-0.09, 2.85, 24.8], [1.79, 5.49, 23.55], [-1.33, 3.74, 23.53], [-0.19, 5.33, 23.56], [-2.46, 2.13, 23.54], [-0.06, 2.88, 22.27], [1.81, 5.48, 21.59], [-0.08, 2.86, 20.17], [0.47, 6.48, 20.41], [-2.07, 2.72, 20.2], [-0.58, 4.81, 20.11], [1.77, 5.57, 18.87], [-2.56, 4.64, 31.18], [-0.69, 7.29, 29.9], [-3.8, 5.53, 29.99], [-2.66, 7.14, 30.04], [-4.94, 3.92, 30.03], [-2.56, 4.64, 28.7], [-0.73, 7.22, 27.99], [-2.58, 4.61, 26.76], [-1.95, 8.14, 26.75], [-4.55, 4.46, 26.78], [-3.09, 6.53, 26.74], [-0.71, 7.26, 25.5], [-2.58, 4.61, 24.8], [-0.71, 7.25, 23.59], [-3.82, 5.49, 23.53], [-2.69, 7.09, 23.57], [-4.96, 3.89, 23.55], [-2.56, 4.62, 22.29], [-0.73, 7.21, 21.68], [-2.56, 4.62, 20.07], [-1.86, 8.0, 20.37], [-4.52, 4.41, 20.32], [-3.09, 6.5, 20.23], [0.18, 7.55, 17.27], [-5.05, 6.4, 31.18], [-3.18, 9.05, 29.9], [1.18, 2.01, 29.99], [2.32, 3.62, 30.04], [0.04, 0.39, 30.03], [-5.05, 6.4, 28.7], [-3.22, 8.99, 27.99], [-5.07, 6.38, 26.76], [3.03, 4.61, 26.75], [0.43, 0.94, 26.78], [1.89, 3.0, 26.74], [-3.2, 9.02, 25.5], [-5.07, 6.37, 24.8], [-3.2, 9.01, 23.55], [1.16, 1.97, 23.53], [2.3, 3.57, 23.55], [0.03, 0.36, 23.53], [-5.05, 6.4, 22.29], [-3.23, 8.96, 21.59], [-5.08, 6.33, 20.17], [3.02, 4.57, 20.38], [0.41, 0.93, 20.3], [1.9, 2.99, 20.11], [-3.11, 8.96, 18.91]], "largest_force_eV_per_A": 0.05}, "notes_on_the_results": {"warnings": ["The joined cell has rearranged, moving an atom of Mg in TmMg by 1.8 Å and an atom of O in IrO₂ by 2.1 Å, and another search could end elsewhere.", "The crystals have begun to react or mix, and the values include that. These atoms have lost at least half of their shortest bonds to their own crystal, and are bonded to the other: 1 O of IrO₂ (from Ir to Mg).", "The 4f electrons of Tm are held in the core, as for a trivalent atom. The earlier builds, which ran the first relaxations and any first HSE06 run, had pslibrary's PAW files with an added f projector that was set by agreement with VASP."]}, "run_times": ["structure search with the learned potential PET-MAD and D3 (102 atoms): 252 s on 16 vCPUs (AMD EPYC).", "r²SCAN+rVV10 relaxation of a slab in our DFT code, 3 runs (30 to 102 atoms): 37 to 713 s each on 16 vCPUs (AMD EPYC, Intel Xeon).", "r²SCAN+rVV10 single point of a slab in our DFT code, 3 runs (30 to 102 atoms): 43 to 433 s each on 16 vCPUs (AMD EPYC, Intel Xeon).", "r²SCAN+rVV10 single point of a slab in our DFT code, 2 runs (72 to 102 atoms): 62 to 145 s each on 16 vCPUs (AMD EPYC).", "r²SCAN+rVV10 single point of a slab in our DFT code (30 atoms): 59 s on 8 vCPUs (AMD EPYC)."]}